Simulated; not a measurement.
{"material": "amorphous SiO₂/largely crystalline HfO₂ with an oxide layer of 75% Na and 25% Tb", "family": "dipole layers between amorphous silica and largely crystalline hafnia", "design": {"dopant": "Na", "codopant": "Tb", "share": 25}, "added_cations_1e14_per_cm2": {"Na": 5.44, "Tb": 1.81}, "method": "Learned potentials made this structure. NEP89 quenched the two films, and PET-MAD relaxed them, and then, with every mass set to 25 u, melted the middle of the stack at 5000 K, held it at 3200 K for 4.5 ps, cooled it to 1400 K in 9 ps and then to 100 K, and relaxed it. r²SCAN in our DFT code at 500 eV (PAW, Γ point, dipole correction) then relaxed it for up to 12 steps, towards 0.12 eV/Å. Atoms tagged 0 stayed where the potentials put them, and those tagged 2 moved as one body. The undoped stacks' and crystalline oxides' values were calculated beforehand in our DFT code, with the same PAW files. A threshold shift is the vacuum step of a blank, which is the same stack with a layer of HfO₂, less this stack's. The learned potential is poor for open 4f shells, so it melted Y in place of Tb, and only the DFT relaxation tells the two apart. There Tb is trivalent, with its 4f electrons held in the core, so their levels are left out of the gap.", "check_against_measurements": "This method missed its check: for six elements, differences between mean shifts were 0.32 V off, where 0.25 was allowed and predicting no change gives 0.44. That supports a large change's direction, and not its size. The other quantities are unchecked. No measured shift was compared for Na. No measured shift was compared for Tb.", "limits": "There is no silicon channel, gate metal or fixed charge, and the layer was put at the interface by hand. The potentials have no explicit long-range electrostatics. PET-MAD's energies favour large dipoles more than r²SCAN's do, so it probably exaggerates differences between layers. The slab's free faces can set its gap. The melt's height is fixed by an assumed volume for each oxide, which the added thickness mostly repeats.", "note": "This is one small glass. Its step scatters from glass to glass by 0.6 to 1.2 V, depending on the layer, so only the mean of many is a prediction. A state's shares are as our DFT code divides it among the atoms, and another division would give other shares.", "caution": "Some of these results are doubtful; see the notes after them.", "zero_of_the_shifts": "The blank only adds HfO₂ to HfO₂, which should shift nothing, yet its vacuum step lies 0.26 ± 0.05 V from that of the stack with no layer, for an unknown cause. So the zero of these shifts is unsure by about that much, and those from the blank were mostly more negative than the measured ones.", "threshold_shift_of_all_cells_V": {"mean": -1.317, "standard_error": 0.083, "cells": 126, "mean_from_the_stack_with_no_layer": -1.059}, "r2SCAN": {"vacuum_step_hafnia_less_silica_eV": -0.17, "slab_gap_eV": 3.865, "highest_filled_state_shares": {"O": 0.93, "Si": 0.0, "Hf": 0.05, "Na": 0.02, "Tb": 0.0}, "lowest_empty_state_shares": {"O": 0.63, "Si": 0.1, "Hf": 0.11, "Na": 0.14, "Tb": 0.02}, "threshold_shift_V": -1.753, "largest_force_left_eV_per_angstrom": 0.052, "dopants": {"Na": {"effective_coordination_number": 4.16, "oxygen_bond_angstrom": 2.361, "share_of_its_oxygens_on_Si": 0.33, "share_of_its_oxygens_on_Hf": 0.76}, "Tb": {"effective_coordination_number": 6.18, "oxygen_bond_angstrom": 2.311, "share_of_its_oxygens_on_Si": 0.0, "share_of_its_oxygens_on_Hf": 1.0}}, "Si_O_Si_bridges": 46, "oxygens_on_one_Si": 4, "O_O_bonds": 0}, "structure_from_the_learned_potentials": {"cell_angstrom": [10.5, 10.5, 28.0], "elements": "O O O O O Si O Si O O O O Si O Si O Si O Si O O O O Si O Si Si Si O Si O O O Si O Si Si O Si Si O O Si O O Si O Si O O O O O O O Si Si O O O O Si O O O O O O Si O O Si O O O O Hf O Hf Hf Hf Hf O O O O O O O Hf O O O O O O Hf O Hf Hf O O O O O O Hf O O O O Hf O Hf O O O Hf O Hf O O O O Hf O O O O O Hf Hf Hf O O Hf Hf O O Hf O Hf Hf Hf Na Na O Na Tb Na Na Na O O Tb O O O", "tags": "11101000101010011001111111101001000111111101001000110011101000000100001011211122222121222121112122121111212211212121222222112212221211111211211211111111111111", "positions_angstrom": [[4.14, 1.784, 10.122], [2.677, 7.75, 9.751], [5.836, 5.771, 11.193], [7.817, 4.798, 7.791], [10.461, 4.151, 11.983], [1.522, 1.25, 6.04], [5.402, 3.393, 7.534], [4.64, 0.647, 6.172], [6.187, 10.175, 12.831], [2.52, 8.545, 5.22], [4.043, 4.663, 9.57], [1.077, 5.396, 6.521], [4.475, 0.44, 9.264], [9.558, 6.74, 7.752], [8.636, 4.002, 6.635], [9.617, 0.909, 9.199], [3.041, 7.697, 11.336], [3.071, 0.876, 5.926], [10.462, 2.067, 8.394], [4.376, 8.492, 11.803], [1.917, 8.342, 12.267], [7.594, 6.773, 9.522], [4.06, 1.42, 12.837], [9.76, 5.481, 11.331], [10.335, 1.532, 11.658], [0.286, 8.255, 12.079], [5.759, 9.274, 11.533], [1.106, 8.886, 5.938], [8.298, 5.874, 11.955], [4.436, 5.568, 5.539], [0.708, 10.421, 5.478], [0.622, 2.965, 9.581], [4.964, 9.688, 5.538], [10.241, 6.297, 6.333], [1.336, 2.779, 5.435], [7.678, 0.467, 12.834], [4.412, 5.082, 11.07], [7.302, 2.055, 12.856], [3.659, 2.305, 11.58], [9.667, 0.323, 10.731], [3.327, 6.111, 11.699], [9.49, 5.021, 9.802], [2.011, 4.146, 6.067], [8.178, 0.143, 11.305], [1.316, 8.785, 7.564], [4.153, 4.334, 8.019], [10.462, 9.436, 10.94], [5.995, 3.208, 6.01], [0.04, 7.7, 5.555], [4.352, 5.691, 7.16], [0.165, 6.792, 11.312], [8.606, 0.122, 14.042], [7.597, 3.036, 5.904], [9.241, 5.176, 5.666], [3.036, 10.2, 9.143], [0.621, 2.869, 11.179], [7.164, 6.641, 11.07], [9.753, 3.099, 7.376], [6.924, 8.136, 11.585], [5.626, 4.54, 5.145], [3.855, 8.33, 7.459], [4.02, 8.399, 5.83], [4.667, 7.1, 5.093], [5.421, 1.825, 5.406], [1.115, 1.322, 7.586], [5.556, 10.077, 10.136], [2.792, 3.655, 7.42], [5.012, 0.698, 7.756], [2.661, 8.774, 8.482], [3.067, 4.83, 5.025], [4.495, 3.699, 11.919], [8.626, 5.834, 8.721], [0.143, 0.365, 17.013], [9.335, 5.377, 14.7], [2.204, 2.129, 22.973], [9.314, 8.486, 18.932], [5.916, 7.142, 17.119], [7.616, 2.565, 18.484], [7.454, 8.527, 22.546], [2.202, 5.94, 21.451], [0.453, 8.528, 22.549], [0.454, 3.276, 22.548], [7.454, 7.054, 21.158], [5.763, 8.371, 18.799], [0.453, 9.778, 20.964], [0.645, 5.69, 17.164], [0.454, 1.805, 21.159], [5.704, 7.382, 22.972], [0.454, 4.528, 20.966], [3.97, 4.611, 18.868], [9.201, 9.821, 22.92], [4.124, 8.2, 16.659], [10.444, 2.926, 18.014], [2.385, 3.416, 18.612], [9.202, 2.129, 22.972], [5.739, 5.679, 19.365], [3.954, 8.526, 22.55], [7.452, 1.804, 21.158], [5.608, 2.359, 13.803], [5.703, 5.94, 21.45], [3.89, 0.767, 17.23], [1.777, 8.521, 18.025], [5.732, 0.467, 19.258], [6.391, 6.646, 15.149], [2.203, 7.38, 22.975], [9.189, 5.309, 19.276], [5.702, 0.691, 21.448], [9.203, 7.38, 22.974], [4.111, 5.702, 17.192], [2.027, 0.463, 19.284], [3.951, 4.526, 20.967], [0.602, 4.543, 18.877], [7.453, 9.777, 20.963], [0.683, 4.989, 15.3], [3.951, 9.776, 20.965], [1.239, 3.15, 15.431], [2.201, 9.822, 22.923], [2.202, 0.691, 21.449], [0.454, 7.055, 21.159], [9.203, 0.692, 21.447], [5.703, 2.131, 22.973], [5.702, 4.572, 22.925], [5.33, 3.376, 18.158], [2.266, 5.912, 19.237], [7.453, 3.276, 22.549], [3.953, 1.804, 21.16], [2.132, 2.765, 11.659], [3.953, 7.053, 21.162], [7.451, 4.527, 20.965], [2.2, 4.571, 22.926], [7.327, 4.422, 18.914], [9.204, 5.941, 21.45], [7.517, 9.441, 18.711], [7.319, 5.448, 17.204], [8.336, 3.008, 15.869], [8.984, 1.708, 17.317], [2.528, 6.929, 17.061], [9.203, 4.57, 22.922], [7.451, 0.337, 17.198], [5.786, 1.54, 17.525], [5.704, 9.822, 22.922], [0.318, 9.772, 18.834], [7.499, 4.864, 15.301], [3.953, 3.276, 22.55], [9.517, 2.333, 13.987], [9.197, 6.852, 17.524], [5.861, 4.178, 14.376], [4.614, 9.922, 15.132], [3.87, 9.612, 18.686], [4.334, 5.912, 14.397], [7.935, 8.159, 14.291], [10.281, 9.686, 15.072], [9.195, 0.546, 19.274], [7.532, 8.254, 16.987], [1.898, 1.811, 17.277], [2.144, 6.349, 15.154], [10.023, 8.287, 13.431], [5.645, 1.44, 15.454]]}, "structure_after_r2SCAN": {"cell_angstrom": [10.5, 10.5, 28.0], "elements": "O O O O O Si O Si O O O O Si O Si O Si O Si O O O O Si O Si Si Si O Si O O O Si O Si Si O Si Si O O Si O O Si O Si O O O O O O O Si Si O O O O Si O O O O O O Si O O Si O O O O Hf O Hf Hf Hf Hf O O O O O O O Hf O O O O O O Hf O Hf Hf O O O O O O Hf O O O O Hf O Hf O O O Hf O Hf O O O O Hf O O O O O Hf Hf Hf O O Hf Hf O O Hf O Hf Hf Hf Na Na O Na Tb Na Na Na O O Tb O O O", "tags": "11101000101010011001111111101001000111111101001000110011101000000100001011211122222121222121112122121111212211212121222222112212221211111211211211111111111111", "positions_angstrom": [[4.063, 1.823, 10.107], [2.652, 7.767, 9.748], [5.695, 5.92, 11.019], [7.817, 4.798, 7.791], [10.301, 4.096, 11.977], [1.522, 1.25, 6.04], [5.402, 3.393, 7.534], [4.64, 0.647, 6.172], [6.174, 10.27, 12.796], [2.52, 8.545, 5.22], [3.926, 4.7, 9.545], [1.077, 5.396, 6.521], [4.439, 0.477, 9.262], [9.558, 6.74, 7.752], [8.636, 4.002, 6.635], [9.598, 0.908, 9.156], [2.974, 7.787, 11.348], [3.071, 0.876, 5.926], [10.462, 2.067, 8.394], [4.313, 8.578, 11.81], [1.82, 8.471, 12.201], [7.581, 6.8, 9.467], [4.062, 1.579, 12.86], [9.648, 5.488, 11.39], [10.377, 1.47, 11.608], [0.178, 8.353, 12.141], [5.719, 9.337, 11.542], [1.106, 8.886, 5.938], [8.127, 5.825, 11.875], [4.436, 5.568, 5.539], [0.708, 10.421, 5.478], [0.589, 2.982, 9.576], [4.964, 9.688, 5.538], [10.241, 6.297, 6.333], [1.336, 2.779, 5.435], [7.561, 0.725, 12.732], [4.297, 5.191, 11.026], [7.126, 2.292, 12.625], [3.603, 2.372, 11.567], [9.602, 0.326, 10.693], [3.219, 6.192, 11.708], [9.535, 5.112, 9.818], [2.011, 4.146, 6.067], [8.099, 0.302, 11.239], [1.316, 8.785, 7.564], [4.153, 4.334, 8.019], [10.284, 9.375, 10.876], [5.995, 3.208, 6.01], [0.04, 7.7, 5.555], [4.352, 5.691, 7.16], [0.052, 6.782, 11.601], [8.512, 0.54, 13.961], [7.597, 3.036, 5.904], [9.241, 5.176, 5.666], [3.014, 10.216, 9.116], [0.568, 2.866, 11.175], [7.077, 6.702, 10.996], [9.753, 3.099, 7.376], [6.876, 8.2, 11.51], [5.626, 4.54, 5.145], [3.855, 8.33, 7.459], [4.02, 8.399, 5.83], [4.667, 7.1, 5.093], [5.421, 1.825, 5.406], [1.115, 1.322, 7.586], [5.512, 10.126, 10.132], [2.792, 3.655, 7.42], [5.012, 0.698, 7.756], [2.661, 8.774, 8.482], [3.067, 4.83, 5.025], [4.422, 3.8, 11.85], [8.626, 5.834, 8.721], [-0.046, 1.03, 16.839], [9.177, 5.875, 14.485], [1.999, 2.812, 22.803], [9.114, 9.154, 18.802], [5.718, 7.725, 17.052], [7.406, 3.213, 18.311], [7.249, 9.21, 22.376], [1.998, 6.624, 21.281], [0.249, 9.211, 22.379], [0.249, 3.96, 22.378], [7.249, 7.737, 20.988], [5.578, 9.013, 18.678], [0.248, 10.462, 20.794], [0.433, 6.332, 16.977], [0.25, 2.488, 20.988], [5.5, 8.065, 22.802], [0.249, 5.212, 20.796], [3.76, 5.258, 18.7], [8.997, 10.504, 22.75], [3.942, 8.819, 16.57], [10.216, 3.618, 17.806], [2.162, 4.076, 18.497], [8.998, 2.812, 22.802], [5.542, 6.365, 19.151], [3.75, 9.21, 22.379], [7.248, 2.487, 20.988], [5.554, 2.866, 13.65], [5.498, 6.624, 21.28], [3.706, 1.41, 17.06], [1.53, 9.195, 17.79], [5.523, 1.12, 19.101], [6.184, 7.207, 15.05], [1.998, 8.063, 22.804], [8.985, 5.979, 19.121], [5.498, 1.374, 21.278], [8.999, 8.063, 22.804], [3.902, 6.3, 16.995], [1.822, 1.123, 19.113], [3.747, 5.21, 20.797], [0.387, 5.207, 18.706], [7.248, 10.461, 20.792], [0.534, 5.628, 15.125], [3.747, 10.46, 20.795], [1.161, 3.82, 15.276], [1.996, 10.505, 22.752], [1.998, 1.375, 21.279], [0.249, 7.738, 20.989], [8.999, 1.375, 21.277], [5.498, 2.814, 22.803], [5.498, 5.256, 22.754], [5.12, 4.023, 18.009], [2.071, 6.597, 19.034], [7.248, 3.959, 22.379], [3.749, 2.488, 20.989], [2.083, 2.857, 11.661], [3.748, 7.736, 20.992], [7.246, 5.211, 20.795], [1.996, 5.254, 22.755], [7.128, 5.066, 18.754], [8.999, 6.624, 21.28], [7.312, 10.085, 18.573], [7.184, 6.039, 17.035], [8.078, 3.565, 15.669], [8.788, 2.329, 17.166], [2.323, 7.57, 16.914], [8.998, 5.253, 22.752], [7.253, 0.961, 17.055], [5.607, 2.189, 17.393], [5.499, 10.505, 22.752], [0.122, 10.437, 18.671], [7.334, 5.472, 15.118], [3.749, 3.959, 22.38], [9.271, 2.823, 13.866], [9.015, 7.508, 17.406], [5.8, 4.74, 14.047], [4.356, 10.58, 15.009], [3.664, 10.252, 18.518], [4.17, 6.396, 14.4], [7.765, 8.83, 14.509], [10.318, 10.245, 14.931], [9.01, 1.226, 19.1], [7.326, 8.853, 16.865], [1.718, 2.471, 17.119], [1.981, 6.992, 15.0], [9.968, 8.616, 13.497], [5.502, 2.053, 15.334]]}, "notes_on_the_results": {"known_limit": "Where our DFT code holds a lanthanide's 4f shell in the core, it uses pslibrary's PAW files with an added f projector. That projector was set by agreement with VASP, so a repeat in VASP isn't wholly independent. "}, "run_times": ["melt and quench of 2 cells with the learned potential PET-MAD, 64 runs (158 atoms): 2,491 to 6,196 s each on 4 vCPUs (AMD EPYC, Intel Xeon).", "r²SCAN relaxation in our DFT code, 127 runs (158 atoms): 100 to 1,220 s each on 16 vCPUs (AMD EPYC, Intel Xeon).", "HSE06 single point in our DFT code, 4 runs (158 atoms): 748 to 918 s each on 16 vCPUs (Intel Xeon)."]}